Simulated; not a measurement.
{"formula": "ZrTi2Sb", "space_group": "Cmcm", "property": "plasma frequency and Fermi velocity", "method": {"name": "r²SCAN", "program": "The DFT code and BoltzTraP2 26.3.1", "known_error": "In our tests on 28 metals, its plasma frequencies missed the measured ones by 13% in the median and were mostly too high, most of all in the magnets Fe and FeSn, at 1.7 and 2.6 times the measured."}, "notes": ["BoltzTraP2 interpolated the bands from 585 irreducible k-points. The sums over the Fermi surface are at 300 K, without spin–orbit coupling. The plasma frequency is Drude's, unscreened. All electrons are taken to have one mean free path λ, which isn't calculated. Correlations that make electrons heavier are left out.", "These are the figures of the magnetic order that is given, and can change much with that order.", "The remaining notes are on the crystal's structure and ground state.", "r²SCAN can give a metal moments that are too large, or that the real one lacks, and can choose the wrong order."], "values": {"plasma_frequency_eV": 3.11, "rms_fermi_velocity_1e5_m_per_s": 3.76, "resistivity_times_mean_free_path_1e-16_ohm_m2": 20.3, "lowest_plasma_frequency_eV": 1.86, "highest_plasma_frequency_eV": 3.59, "resistivity_times_mean_free_path_along_best_axis_1e-16_ohm_m2": 15.8, "resistivity_times_mean_free_path_along_worst_axis_1e-16_ohm_m2": 47.1}, "structure": {"cell": {"a": 3.961, "b": 20.368, "c": 3.966}, "sites": [["Zr", "4c", 0, 0.1987, 0.25], ["Ti", "4c", 0, 0.5535, 0.25], ["Ti", "4c", 0, 0.9469, 0.25], ["Sb", "4c", 0, 0.344, 0.25]], "relaxed_in": "r²SCAN", "starting_structure": "a calculated one from the Alexandria database"}, "ground_state": {"method": "r²SCAN", "program": "dft", "energy_above_hull_meV_per_atom": 0, "magnetic_order": "antiferromagnetic"}, "notes_on_the_results": {"notes": ["The plasma frequency is 3.59 eV along a, 3.56 along c and 1.86 along b, with a root mean square of 3.11. On their own k-mesh, these sums have 0.52 states per eV and atom at the Fermi level.", "The resistivity times λ is 15.8 × 10⁻¹⁶ Ω m² along c, 15.8 along a and 47.1 along b, with a harmonic mean of 20.3."]}, "run_times": {"this_property": ["r²SCAN single point with band energies, 5 runs (8 atoms, 560 k-points, spin-polarised): from 25 s (bands at 96 k-points) to 57 s (bands at 320 k-points) on 16 vCPUs (AMD EPYC), summing to 3.6 min.", "BoltzTraP2, band interpolation and Boltzmann transport, 3 runs (8 atoms, 12 bands): from 4 s (96 irreducible k-points) to 4 s (585 irreducible k-points) on 4 vCPUs (AMD EPYC), summing to 12 s.", "Together these used 59 vCPU-minutes."]}}